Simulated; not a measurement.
{"subject": "Diffusion of one Ti adatom on Ir(111)", "series": ["Adatoms on Ir(111), in which the adatom changes", "Ti adatoms on metals' close-packed faces, in which the substrate's metal changes"], "substrate": "The cell has Ir₆₄ and one adatom, in 10.84 × 10.84 Å at 60°, and is 22.1 Å high. It was cut from the fcc crystal (a = 3.834 Å in r²SCAN+rVV10), with close-packed rows along x, and its lowest 32 atoms are held. The clean slab was relaxed in each semilocal method, also from one random shake, which found nothing lower by over 0.02 eV. No other reconstruction was tried, whatever the real face does.", "method": {"r²SCAN+rVV10": "Plane-wave PAW in the DFT code, with a cutoff of 570 eV (the middle of a smooth one), 3 × 3 k-points centred on Γ, Gaussian smearing of 0.15 eV extrapolated to zero, and a dipole correction. Sites and saddles were run without spin, unless a test of each found a lower magnetic state. Each site and saddle is converged to 0.03 eV/Å on DFT's own forces, and each saddle's DFT curvature along its path is negative or nearly zero, unless a doubt says otherwise. Forces had an SCF tolerance of 1e-6 eV an atom, which is looser than the default. Each energy had the default, and the program's search for lower electronic states.", "PBEsol": "Converged in the same way at its own lattice constant (-0.1%), with a cutoff of 420 eV. Its points began at r²SCAN+rVV10's, and it had no search of its own for other sites or paths.", "RPBE": "Converged in the same way at its own lattice constant (+1.4%), with a cutoff of 420 eV. Its points began at r²SCAN+rVV10's, and it had no search of its own for other sites or paths.", "search": "The learned potential PET-MAD-S v1.6.0 and then PET-OMat-S v1.0.0, corrected to this case's 11 r²SCAN+rVV10 points, proposed the structures. From 6 unlike places it found 2 sites and traced 2 paths between sites, and 4 exchanges with one surface atom, of which DFT followed the lowest if it came within about 0.6 eV of the hops. Every energy here is DFT's, but which sites a saddle joins, and the stability of each point in other directions, rest on that corrected potential. An exchange that DFT didn't follow can still end far below the adatom's lowest site.", "left_out": "The energies have no zero-point or thermal part, and no spin–orbit coupling. The cell is neutral, and the surface has no defects but those named."}, "known_errors": ["Against 87 measured barriers on flat faces, mostly of metals, r²SCAN+rVV10's median error is 26% (0.08 eV), more often too high than too low, which misses our mark of 20%. Between cases that share an adatom or a substrate and differ by over 0.1 eV, it has the right order in 169 of 186 pairs, with a mean error of 47% of the mean difference. The measurements have errors too, and those of different laboratories sometimes differ severalfold. On the 67 that all three have, the median errors are 25% in r²SCAN+rVV10, 26% in PBEsol and 19% in RPBE.", "Against 26 measured adsorption energies of metal atoms, nearly all on metals, r²SCAN+rVV10's median error is 26% (0.53 eV; always guessing the measured median gives 15%), and it binds too strongly in 21. That misses our mark of 10%.", "A harder search from other starts, begun on another potential, was made for 24 random cases of this sort. It changed none of 31 barriers by over 0.03 eV, and 2 more had a value in only one of the searches. Rearranged structures are only met by chance, and it met one over 0.1 eV below the usual search's lowest in 1 of those cases. In one its lowest site was 1.6 eV (20%) higher.", "In 15 random cases on flat metals, two more layers with a finer k-mesh and more vacuum changed barriers by a mean of 0.01 eV (2% of their mean size) and at most 0.03 eV, and adsorption energies by a mean of 0.04 eV (1% or less of their mean size) and at most 0.14 eV. In 1 case the larger cell gave no barrier. In one more the two cells' lowest sites were unlike structures, 2.8 eV apart.", "In 11 random cases on flat metals, a wider cell changed barriers by a mean of 0.01 eV (3% of their mean size) and at most 0.07 eV, and adsorption energies by a mean of 0.04 eV (1% of their mean size) and at most 0.11 eV. In one more the two cells' lowest sites were unlike structures, 1.1 eV apart."], "meanings": "An adsorption energy is from the clean slab and the free atom, and is negative where the atom binds. A barrier for hopping is the highest saddle on the lowest route that was found from the adatom's lowest site to a copy of it, less that site's energy. A structure counts as rearranged, and not as a site, if an atom of the slab has left its place, or if the adatom lies over 2 Å below where it would touch the slab from above (by covalent radii).", "energies_eV": {"barrier for hopping, in the easiest direction": {"r²SCAN+rVV10": 0.431, "PBEsol": 0.425, "RPBE": 0.397}, "adsorption energy": {"r²SCAN+rVV10": -6.432, "PBEsol": -7.184, "RPBE": -6.093}}, "agreement_between_methods": ["The barrier for hopping spans 0.034 eV among these 3 methods, or 8% of their mean size.", "The adsorption energy spans 1.091 eV among these 3 methods, or 17% of their mean size.", "They agree on the sign of each energy that more than one of them gives."], "rates_per_second": {"about": "At 25, 100, 250 and 400 °C, for crossing one copy of that saddle from the site that its barrier counts from, by transition-state theory with no tunnelling or recrossing. Every method takes r²SCAN+rVV10's prefactors, which treat the adatom alone, on a held slab, as a quantum harmonic oscillator. The prefactors haven't been checked against measurements, and an error of 0.1 eV in a barrier changes a rate 49-fold at 25 °C and 5.6-fold at 400 °C.", "hopping, in the easiest direction": {"prefactor": "3.7e12, 3.7e12, 3.7e12, 3.7e12 (from vibrations of 4.4, 4.4 and 10.1 THz at the site, and 5.5 and 10.0 THz across the saddle)", "r²SCAN+rVV10": "1.9e5, 5.6e6, 2.6e8, 2.2e9", "PBEsol": "2.4e5, 6.7e6, 3.0e8, 2.4e9", "RPBE": "7.2e5, 1.6e7, 5.5e8, 3.9e9", "fastest_over_slowest": "3.8, 2.9, 2.1, 1.8"}}, "routes_in_r²SCAN+rVV10": {"barrier for hopping, in the easiest direction": "Routes of this height span the whole plane. On the corrected potential one of them has 2 moves, of 1.6 and 1.6 Å, and advances by (1.4, 2.3) Å."}, "sites_and_saddles_in_r²SCAN+rVV10": {"lowest site": {"place": "an hcp hollow (above an atom of the second layer)", "nearest_neighbours_A": "3 Ir at 2.37", "height_over_the_clean_slab's_outermost_atom_A": 1.79, "most_displaced_atom_of_the_slab": "Ir, by 0.12 Å", "adatom's_Bader_charge_e": 1.34, "adatom's_Hirshfeld_moment_muB": 0.0, "change_in_the_work_function_eV": -1.18, "atoms_around_the_adatom_A": "Ti 0.00 0.00 0.00; Ir -1.43 0.82 -1.70; Ir 0.00 -1.65 -1.71; Ir 1.43 0.82 -1.71; Ir 2.73 -1.57 -1.78; Ir -2.73 -1.57 -1.78; Ir 0.00 3.15 -1.78; Ir 0.00 0.00 -3.95"}, "saddle of the hop": {"energy_over_the_lowest_site_eV": 0.431, "place": "a bridge", "nearest_neighbours_A": "2 Ir at 2.29", "height_over_the_clean_slab's_outermost_atom_A": 1.82, "most_displaced_atom_of_the_slab": "Ir, by 0.12 Å", "adatom's_Bader_charge_e": 1.33, "adatom's_Hirshfeld_moment_muB": 0.0, "change_in_the_work_function_eV": -1.21, "adatom's_rough_share_of_the_motion_along_the_path": 0.94, "atoms_around_the_adatom_A": "Ti 0.00 0.00 0.00; Ir 0.82 -1.21 -1.76; Ir -0.64 1.32 -1.76; Ir -1.92 -1.11 -1.71; Ir 2.15 1.24 -1.75; Ir -3.31 1.25 -1.81; Ir -0.57 -3.49 -1.81; Ir 0.79 0.46 -3.98; Ir 0.79 3.61 -1.82; Ir 3.52 -1.12 -1.82"}, "other site 1": {"energy_over_the_lowest_site_eV": 0.263, "place": "an fcc hollow (above no atom of the second layer)", "nearest_neighbours_A": "1 Ir at 2.37, 2 Ir at 2.38", "height_over_the_clean_slab's_outermost_atom_A": 1.84, "most_displaced_atom_of_the_slab": "Ir, by 0.12 Å", "adatom's_Bader_charge_e": 1.35, "adatom's_Hirshfeld_moment_muB": 0.0, "change_in_the_work_function_eV": -1.22, "atoms_around_the_adatom_A": "Ti 0.00 0.00 0.00; Ir 1.40 -0.81 -1.74; Ir 0.00 1.62 -1.74; Ir -1.40 -0.81 -1.74; Ir 0.00 -3.15 -1.83; Ir 2.73 1.58 -1.83; Ir -2.73 1.58 -1.83"}}, "clean_surface": {"work_function_eV": {"r²SCAN+rVV10": 5.57, "PBEsol": 5.57, "RPBE": 5.31}, "top_layer's_d_band_centre_from_the_Fermi_level_eV": {"r²SCAN+rVV10": {"Ir": -2.32}}}, "free_atom": {"moment_muB": {"r²SCAN+rVV10": 4.0, "PBEsol": 4.0, "RPBE": 3.7}, "note": "Each is that method's lowest state, while the real atom has 2 unpaired electrons (by ASE's table)."}, "run_times": ["r²SCAN+rVV10 relaxation of a bulk metal in the DFT code (1 atoms): 12 s on 8 vCPUs (AMD EPYC).", "r²SCAN+rVV10 relaxation of a clean slab (64 atoms): 551 s on 16 vCPUs (AMD EPYC).", "search for sites and paths on the learned potential PET-MAD-S v1.6.0 (65 atoms): 317 s on 8 vCPUs (AMD EPYC).", "r²SCAN+rVV10 single points that steer the search in the DFT code, 2 runs (65 atoms): 233 to 414 s each on 16 vCPUs (Intel Xeon).", "search for sites and paths on the learned potential PET-OMat-S v1.0.0, corrected to the DFT points so far, 2 runs (65 atoms): 72 to 162 s each on 8 vCPUs (AMD EPYC, Intel Xeon).", "r²SCAN+rVV10 points that settle a minimum, and its search for lower states, in the DFT code, 2 runs (65 atoms): 917 to 1,235 s each on 16 vCPUs (Intel Xeon, Intel Xeon 6975P-C).", "r²SCAN+rVV10 points that settle a saddle, and its search for lower states, in the DFT code (65 atoms): 1,444 s on 16 vCPUs (Intel Xeon).", "r²SCAN+rVV10 single point of a clean slab, with the search for lower states, in the DFT code (64 atoms): 474 s on 16 vCPUs (AMD EPYC).", "r²SCAN+rVV10 states of a free atom in the DFT code (1 atoms): 54 s on 8 vCPUs (AMD EPYC).", "r²SCAN+rVV10 single points for the adatom's vibrations in the DFT code, 2 runs (65 atoms): 372 to 844 s each on 16 vCPUs (Intel Xeon, Intel Xeon 6975P-C).", "PBEsol relaxation of a bulk metal in the DFT code (1 atoms): 8 s on 8 vCPUs (AMD EPYC).", "PBEsol relaxation of a clean slab, 2 runs (64 atoms): 17 to 185 s each on 16 vCPUs (AMD EPYC).", "PBEsol single point of a clean slab, with the search for lower states, in the DFT code (64 atoms): 175 s on 16 vCPUs (AMD EPYC).", "PBEsol states of a free atom in the DFT code (1 atoms): 24 s on 8 vCPUs (AMD EPYC).", "PBEsol points that settle a minimum, and its search for lower states, in the DFT code, 2 runs (65 atoms): 266 to 374 s each on 16 vCPUs (Intel Xeon).", "PBEsol points that settle a saddle, and its search for lower states, in the DFT code (65 atoms): 667 s on 16 vCPUs (Intel Xeon).", "RPBE relaxation of a bulk metal in the DFT code (1 atoms): 9 s on 8 vCPUs (AMD EPYC).", "RPBE relaxation of a clean slab, 2 runs (64 atoms): 16 to 190 s each on 16 vCPUs (AMD EPYC).", "RPBE single point of a clean slab, with the search for lower states, in the DFT code (64 atoms): 210 s on 16 vCPUs (AMD EPYC).", "RPBE states of a free atom in the DFT code (1 atoms): 65 s on 8 vCPUs (AMD EPYC).", "RPBE points that settle a minimum, and its search for lower states, in the DFT code, 2 runs (65 atoms): 293 to 328 s each on 16 vCPUs (AMD EPYC, Intel Xeon 6975P-C).", "RPBE points that settle a saddle, and its search for lower states, in the DFT code (65 atoms): 654 s on 16 vCPUs (Intel Xeon Platinum 8488C)."]}